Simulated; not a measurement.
{"formula": "Cs2PuO2F4", "space_group": "C2/m", "property": "effective masses", "method": {"name": "r²SCAN without spin–orbit coupling or phonons, as the bare bands' conductivity masses, averaged over each edge's carriers at 300 K", "program": "The DFT code and BoltzTraP2 26.3.1"}, "notes": ["A carrier's mass is the harmonic mean over directions.", "The distance to the next band is the least at one k-point, among the states within 0.1 eV of the edge.", "A density-of-states mass is that of one band with both spins which would hold as many carriers.", "The moments are held in their order, which a real crystal may have lost at 300 K. Another order, even of nearly the same energy, can halve or double a heavy mass.", "Values are capped at 50 mₑ. A heavier mass is only rough, and the interpolation's noise can make it far too light.", "In reality an actinide's 5f bands are much changed by spin–orbit coupling and by correlation, which are left out, so the figures for any edge that is made of them are only a rough guide.", "Coordinates of k are in the reciprocal axes of the conventional cell.", "The remaining notes are on the crystal's structure and ground state.", "A partly filled 5f shell has several states in r²SCAN, and a calculation can end in one that is up to 0.1 eV per atom above the lowest, with another gap and another ranking of the magnetic orders.", "r²SCAN puts the filled 5f levels of plutonium too high and the empty ones too low, so the real gap may be much wider than r²SCAN's, as it was by 1.5 to 2 eV in our tests of three dioxides.", "r²SCAN can choose the wrong magnetic order, or give one to a crystal that really has none."], "caution": "Some of these results are doubtful; see the notes after them.", "structure": {"cell": {"a": 11.014, "b": 6.705, "c": 4.931, "beta": 90.99}, "sites": [["Cs", "4i", 0.3391, 0, 0.7018], ["Pu", "2a", 0, 0, 0], ["O", "4i", 0.127, 0, 0.2253], ["F", "8j", 0.0916, 0.2423, 0.7823]], "relaxed_in": "r²SCAN", "starting_structure": "a calculated one, made by putting other elements into a structure from the Materials Project or the Crystallography Open Database and relaxing it with the learned potential PET-OMat"}, "values": {"electron_mass_mₑ": "over 50", "electron_masses_by_direction_mₑ": {"along b": 36, "at 3° from c": "over 50", "at 3° from the normal to the bc plane": "over 50"}, "electron_density_of_states_mass_mₑ": 22, "effective_density_of_conduction_states_at_300_K_per_cm3": 2.6e+21, "conduction_bottom_at": "zone-boundary point k = (0.5, 0.5, 0)", "distance_to_the_next_conduction_band_of_its_spin_eV": 0.25, "distance_to_the_conduction_bottom_of_the_other_spin_eV": 0.36, "hole_mass_mₑ": "over 50", "hole_masses_by_direction_mₑ": {"along b": "over 50", "along c": "over 50", "along a": "over 50"}, "hole_density_of_states_mass_mₑ": 23, "effective_density_of_valence_states_at_300_K_per_cm3": 2.9e+21, "valence_top_at": "zone-boundary point k = (1, 0, −0.5)", "distance_to_the_next_valence_band_of_its_spin_eV": 0.32, "distance_to_the_valence_top_of_the_other_spin_eV": 0.87}, "ground_state": {"method": "r²SCAN", "program": "dft", "energy_above_hull_meV_per_atom": 0, "magnetic_order": "ferromagnetic", "kind_of_order_is_decided_in_this_method": false}, "notes_on_the_results": {"notes": ["Electrons, whose edge lies at the zone-boundary point k = (0.5, 0.5, 0): 36.5 mₑ along b, 300 at 3° from c and 4200 at 3° from the normal to the bc plane, with a harmonic mean of 97. Their density-of-states mass, that of one band with both spins which would hold as many carriers as all their valleys do, is 22.2 mₑ. At the edge's own wavevector, the next band of its spin lies 0.35 eV higher. Among the states within 0.1 eV of the edge, that vertical distance falls to about 0.25 eV. The other spin's edge lies about 0.36 eV higher.", "Holes, whose edge lies at the zone-boundary point k = (1, 0, −0.5): 85 mₑ along b, 140 along c and 8300 along a, with a harmonic mean of 160. Their density-of-states mass, that of one band with both spins which would hold as many carriers as all their valleys do, is 23.5 mₑ. At the edge's own wavevector, the next band of its spin lies 0.37 eV lower. Among the states within 0.1 eV of the edge, that vertical distance falls to about 0.32 eV. The other spin's edge lies about 0.87 eV lower.", "The gap of these bands, 1.66 eV, is well under HSE06's, 3.97, so their edges may be other states than the real ones, or have other shapes.", "The remaining notes are on the crystal's structure and ground state.", "The ground state's moments on plutonium are the spins alone, without the orbital moments that spin–orbit coupling brings. The real moments on plutonium, and their order, may be quite different, or they may vanish.", "The magnetic order is undecided, since the lowest states are too close to rank with confidence."], "on_the_method": {"known_error": "We have no test on magnets or on bands as narrow as its electrons' and holes', whose masses depend strongly on the functional, and whose real carriers often hop as small polarons."}}, "run_times": {"this_property": ["r²SCAN single point with band energies, 5 runs (9 atoms, 240 k-points, spin-polarised): from 16 s (bands at 1 k-point) to 77 s (bands at 320 k-points) on 16 vCPUs, summing to 3.6 min.", "BoltzTraP2, band interpolation and Boltzmann transport (9 atoms, 6 bands, 86 irreducible k-points): 6 s on 4 vCPUs (AMD EPYC).", "Together these used 58 vCPU-minutes."]}}